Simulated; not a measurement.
{"formula": "PrRu4P12", "space_group": "Im-3", "property": "relaxed structure and ground state", "method": {"name": "LDA", "program": "our DFT code", "in_general": "The crystal is relaxed with density functional theory in our DFT code, a plane-wave PAW code, using LDA, the local density approximation, with spin. DFT starts from a learned potential's guess (PET-MAD or PET-OMat) where that lies near the starting structure, and from the starting structure too where the guess goes far. A few collinear magnetic orders are tried wherever a moment survives, and the relaxation keeps the starting symmetry unless such an order lowers it. All this is at 0 K, for perfectly ordered crystals, without zero-point energy, spin–orbit coupling, a Hubbard U or long-range dispersion forces.", "caveats": ["Holding 4f in the core can leave false steps in formation energy against La and Lu, which keep it in the valence. We haven't measured them in LDA. A frozen 4f shell overstates the lanthanides' contraction. In our r²SCAN tests against measured cells, insulators' volumes were typically 2% too large with Pr or Nd and 1 to 2% too small with Dy to Tm, against 0.5% too large with Y, La or Lu.", "Its PAW files were made for PBE, and in tests two programs' LDA formation energies typically differed by 0.01 eV per atom, and by 0.02 in oxides.", "Our PAW files hold the 4f electrons of Pr in the core, as those of a trivalent ion, so its 4f moments and levels are left out unless a method treats that shell by name."]}, "notes": ["Pr is calculated as trivalent, with its 4f electrons held in the core, so their moment and levels are left out. Its PAW file is pslibrary's, regenerated by Quantum ESPRESSO 7.5's atomic code with an added f projector that was set by agreement with VASP.", "Holding 4f in the core can leave false steps in formation energy against La and Lu, which keep it in the valence. We haven't measured them in LDA. A frozen 4f shell overstates the lanthanides' contraction. In our r²SCAN tests against measured cells, insulators' volumes were typically 2% too large with Pr or Nd and 1 to 2% too small with Dy to Tm, against 0.5% too large with Y, La or Lu."], "values": {"volume_Å3_per_atom": 14.98, "density_g_per_cm3": 5.98, "formation_energy_eV_per_atom": -0.771, "band_gap_eV": 0.0, "magnetic_order_without_4f_moments": "none"}, "structure": {"cell": {"a": 7.986}, "sites": [["Pr", "2a", 0, 0, 0], ["Ru", "8c", 0.25, 0.25, 0.25], ["P", "24g", 0, 0.1449, 0.3573]], "relaxed_in": "LDA", "starting_structure": "a calculated one from the Materials Project", "before_relaxation": {"space_group": "Im-3", "cell": {"a": 8.072}, "sites": [["Pr", "2a", 0, 0, 0], ["Ru", "8c", 0.25, 0.25, 0.25], ["P", "24g", 0, 0.1434, 0.3584]]}}, "notes_on_the_results": {"notes": ["Relaxed PrRu₄P₁₂: space group Im-3, 17 atoms in the primitive cell, 14.98 Å³ per atom, 5.98 g/cm³", "Neighbours: Pr has 12 P at 3.08 Å and 8 Ru at 3.46 Å. Ru has 6 P at 2.33 Å and 2 Pr at 3.46 Å [RuP₆ octahedron, angles 82 to 98°]. P has 2 P at 2.28 and 2.31 Å, 2 Ru at 2.33 Å and 1 Pr at 3.08 Å. The shortest Ru–Ru distance is 3.99 Å.", "Formation energy: −0.771 eV per atom, from double hcp Pr (space group P6_3/mmc), hcp Ru (space group P6_3/mmc) and black P (space group Cmce; measured enthalpies usually start from red P or else from white P, which lies higher).", "Magnetism: no moments survive from a start with parallel spins. Pr's 4f moment is left out, since its 4f electrons are held in the core.", "Band gap (LDA): none, so it is a metal. The density of states at the Fermi level, averaged over about 0.1 eV, is 0.26 per eV per atom."]}, "run_times": {"this_calculation": ["The learned potential PET-OMat, first guess at the structure, which DFT may not use (17 atoms): 8 s on 4 vCPUs (AMD EPYC).", "Our DFT code, LDA single point, 4 runs (17 atoms): from 5 s (7×7×7 k-mesh) to 14 s (32 k-points, spin-polarised) on 4 vCPUs, summing to 35 s.", "Our DFT code, LDA relaxation (17 atoms, 6×6×6 k-mesh, 5 steps): 8 s on 16 vCPUs (AMD EPYC).", "Our DFT code, LDA single point with band energies (17 atoms, 6×6×6 k-mesh, bands at 57 k-points): 13 s on 4 vCPUs (AMD EPYC).", "Together these used 5.9 vCPU-minutes."]}}